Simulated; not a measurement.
{"title": "Electromigration barriers: the W vacancy on WSi2(112)", "crystal": {"formula": "WSi2", "structure": "C11b", "space group": "I4/mmm (139)", "r²SCAN conventional cell's edges in Å, and its angles": [3.211, 3.211, 7.804, 90.0, 90.0, 90.0]}, "face": "A bare cut whose top atoms have shifted to the lowest form that was found within its own cell, 0.007 J/m² under the relaxed ideal cut in r²SCAN. The learned potentials PET-MAD and PET-OMat proposed such forms, and DFT relaxed their lowest few. Such a form can have a whole layer shifted, or two atoms exchanged. There was no search for a wider reconstruction or for segregation. It has Si outermost. The face was chosen before that search, among relaxed ideal cuts. Of this plane's 3 cuts this was the lowest in r²SCAN, at the exact composition. Those cuts are all between whole layers. A face with only part of its top layer wasn't among them, and can be lower.", "method": "Plane-wave PAW DFT, in a periodic slab of 196 atoms, 8.3 Å thick, with its lowest layers held, about 15 Å of vacuum and a dipole correction, at the perfect crystal's lattice at 0 K, with no spin–orbit coupling or zero-point energy. The learned potential PET-MAD proposed the starting structures, and gives none of the values. Structures and vibrations are r²SCAN's, without spin, with 0.25 eV of Gaussian smearing and k-points about 0.19 Å⁻¹ apart. Energies are single points on an interpolated mesh that is twice as fine, extrapolated from 0.15 eV of smearing to none, each with a search for lower electronic and magnetic states at 0.31 Å⁻¹. PBEsol and RPBE take those structures, scaled to their own volumes of the crystal. The smooth cutoff's middle is 360 eV in r²SCAN and 360 eV in the others. In our usual cell, of 70 sites, the defect came too near its own image, so the whole search was repeated in this wider one. Forms or routes that had seemed lower in a narrower cell were then tried in this one by DFT, where they fitted. The runs below include every cell's, and our tests of size began from the usual cells. The chemical potentials come from a bulk cell of 300 sites. The vibrations of form 2, the saddle of hop 16, the saddle of hop 17 and the saddle of hop 19 were run separately, in 114 minutes on an H100, and aren't among its listed runs.", "lab_check": "This method missed its lab check. The main method differed from 11 measured barriers of a metal's own adatom, on faces of Al, Cu, Ir, Rh and W, by 22% on average (9 too high), and gave no value for 1 more. Our limit for passing is 20%. Vacancies, formation energies and compounds' faces are unchecked.", "our_tests": "In r²SCAN, on pure metals, larger slabs moved 47 defects' easiest barriers on average by 5% of their mean size (0.29 eV at most, and 8 by over 10%), their formation energies by 10% (0.22 eV, and 22), and 39 activation energies by 4% (0.28 eV, and 7). Denser k-points moved barriers and activation energies by under 1% on average, and δD's prefactor by up to twofold. Compounds' faces weren't tested so. A search can miss a lower form or route. ", "about": "As this defect travels it carries 1 W atom the other way. A migration barrier is the highest saddle of the lowest route found on which the defect advances without end, over the lowest form that has the same atoms, which needn't lie on that route. How much it carries depends on its number too, so the activation energy adds its formation energy, with atoms taken from or given to the bulk. That is an effective energy at 300 °C, with the chemical potentials that the bulk's single defects set at the exact composition. δD is its number per area in equilibrium, with its vibrations' entropy, times its diffusion coefficient and an atom's volume, on a terrace with no steps or thermal expansion. Neither δD nor the activation energy is given where it forms for under 0.15 eV in this slab, since a face with so cheap a defect wouldn't stay in this form. Rates are from classical harmonic transition-state theory, with the forms in equilibrium with each other, and are poor for barriers under about 0.15 eV. All methods use r²SCAN's vibrations of all the free atoms, in which any mode under 1.0 THz counts as that, but for a saddle's unstable one. Diffusion is that of a walk on the listed hops. A hop with no prefactor of its own takes that of r²SCAN's limiting one, and a form with no vibrations of its own takes the entropy of r²SCAN's lowest. The walk's count of parallel paths can be threefold off. The temperatures stand for a working chip, an accelerated test and the hottest step in making its wiring, at zero pressure. The current's force isn't calculated here. Lengths are in Å, volumes in Å³, charges in e and moments in μB. Bader charges are rough, and are left out where the program found their basins unstable. In r²SCAN the W vacancy on (112) rests at 0 K as Si vacancy, W vacancy and Si adatom, which is 0.47 eV lower, and its barrier counts from there.", "search": {"about": "The potential tried hops of near atoms of either element into an empty site, and of two in a chain where one alone fell back. The defect had to stay within about 5 Å across, with at most three further misplaced atoms or empty sites, and no deeper than 1.6 Å. That width left out its displaced neighbours. A second search, from another seed, went on from the first. It sought no saddle over 7 eV. r²SCAN screened the likely hops by single points, and refined the lowest routes by climbing-image elastic bands.", "on the potential": {"forms": 153, "elastic bands": 867}, "in r²SCAN": {"single points": 33, "relaxations": 27, "elastic bands": 36}}, "effective formation energy of its lowest form, eV": {"r²SCAN": 1.29, "PBEsol": 1.38, "RPBE": 1.04, "spread": "0.33 eV, or 27% of their mean size"}, "supercell": [[18.058, 4.5416, 0.0], [-9.029, 13.6248, 0.0], [0.0, 0.0, 24.0]], "top layers of the clean face, in r²SCAN": {"Si": {"mean Bader charge": -0.07}, "W": {"mean Bader charge": 0.15}}, "forms, with energies over each method's lowest": [{"form": 1, "energy, eV": {"r²SCAN": 0.0, "PBEsol": 0.0, "RPBE": 0.0}, "in r²SCAN": {"parts": [{"part": "Si vacancy", "site's depth under the top": 0.0, "neighbours": {"Si": "1 at 2.32, 1 at 2.36, 1 at 2.57, 1 at 2.73, 1 at 2.85", "W": "1 at 2.66"}, "neighbours in the perfect cell": {"Si": "1 at 2.43, 1 at 2.48, 1 at 2.73, 1 at 2.86", "W": "1 at 2.49, 1 at 2.61"}, "neighbours' mean Bader charges": {"Si": -0.09, "W": 0.13}}, {"part": "W vacancy", "site's depth under the top": 1.2, "neighbours": {"Si": "1 at 2.37, 3 at 2.50, 1 at 2.52, 1 at 2.56, 1 at 2.59, 1 at 2.61, 1 at 3.34", "W": "1 at 3.17, 1 at 3.18"}, "neighbours in the perfect cell": {"Si": "1 at 2.49, 2 at 2.55, 2 at 2.59, 3 at 2.62, 1 at 2.64", "W": "2 at 3.16"}, "neighbours' mean Bader charges": {"Si": -0.05, "W": 0.11}}, {"part": "Si adatom", "height over the top": 0.61, "straight beneath": "Si, 2.4 down", "neighbours": {"Si": "1 at 2.42, 1 at 2.44, 1 at 2.50, 1 at 2.53", "W": "1 at 2.91"}, "Bader charge": -0.1}], "the parts' distances from each other": [2.49, 2.57, 3.34], "structure": {"elements, in order": "Si56W28Si84W27", "positions": [[-1.1682, 11.354, 6.5], [-2.3127, 9.0832, 7.1661], [-4.5405, 9.0832, 8.4626], [-1.1705, 11.354, 9.1287], [7.8608, 2.2708, 6.5], [-2.3127, 13.6248, 7.1661], [-4.5405, 13.6248, 8.4626], [7.8585, 2.2708, 9.1287], [3.3463, 2.2708, 6.5], [-6.8272, 13.6248, 7.1661], [18.032, 4.5416, 8.4626], [3.344, 2.2708, 9.1287], [3.3463, 6.8124, 6.5], [2.2018, 4.5416, 7.1661], [-0.026, 4.5416, 8.4626], [3.344, 6.8124, 9.1287], [3.3463, 11.354, 6.5], [2.2018, 9.0832, 7.1661], [-0.026, 9.0832, 8.4626], [3.344, 11.354, 9.1287], [3.3463, 15.8956, 6.5], [2.2018, 13.6248, 7.1661], [-0.026, 13.6248, 8.4626], [3.344, 15.8956, 9.1287], [7.8608, 6.8124, 6.5], [6.7163, 4.5416, 7.1661], [4.4885, 4.5416, 8.4626], [7.8585, 6.8124, 9.1287], [7.8608, 11.354, 6.5], [6.7163, 9.0832, 7.1661], [4.4885, 9.0832, 8.4626], [7.8585, 11.354, 9.1287], [7.8608, 15.8956, 6.5], [6.7163, 13.6248, 7.1661], [4.4885, 13.6248, 8.4626], [7.8585, 15.8956, 9.1287], [12.3753, 6.8124, 6.5], [11.2308, 4.5416, 7.1661], [9.003, 4.5416, 8.4626], [12.373, 6.8124, 9.1287], [12.3753, 11.354, 6.5], [11.2308, 9.0832, 7.1661], [9.003, 9.0832, 8.4626], [12.373, 11.354, 9.1287], [-5.6827, 11.354, 6.5], [11.2308, 13.6248, 7.1661], [9.003, 13.6248, 8.4626], [-5.685, 11.354, 9.1287], [-1.1682, 2.2708, 6.5], [15.7453, 4.5416, 7.1661], [13.5175, 4.5416, 8.4626], [-1.1705, 2.2708, 9.1287], [-1.1682, 6.8124, 6.5], [-2.3127, 4.5416, 7.1661], [13.5175, 9.0832, 8.4626], [-1.1705, 6.8124, 9.1287], [-3.4266, 11.354, 7.8143], [-2.2844, 9.0832, 9.777], [5.6024, 2.2708, 7.8143], [-2.2844, 13.6248, 9.777], [1.0879, 2.2708, 7.8143], [-6.7989, 13.6248, 9.777], [1.0879, 6.8124, 7.8143], [2.2301, 4.5416, 9.777], [1.0879, 11.354, 7.8143], [2.2301, 9.0832, 9.777], [1.0879, 15.8956, 7.8143], [2.2301, 13.6248, 9.777], [5.6024, 6.8124, 7.8143], [6.7446, 4.5416, 9.777], [5.6024, 11.354, 7.8143], [6.7446, 9.0832, 9.777], [5.6024, 15.8956, 7.8143], [6.7446, 13.6248, 9.777], [10.1169, 6.8124, 7.8143], [11.2591, 4.5416, 9.777], [10.1169, 11.354, 7.8143], [11.2591, 9.0832, 9.777], [10.1169, 15.8956, 7.8143], [11.2591, 13.6248, 9.777], [14.6314, 6.8124, 7.8143], [15.7736, 4.5416, 9.777], [-3.4266, 6.8124, 7.8143], [-2.2844, 4.5416, 9.777], [-3.4187, 11.3562, 10.436], [-4.5612, 9.0847, 11.102], [-2.3202, 9.0973, 12.3424], [-2.3909, 8.7791, 14.8011], [-2.3999, 13.3212, 14.8043], [-1.12, 11.303, 14.3319], [5.6126, 2.2727, 10.4331], [-4.5506, 13.6183, 11.0989], [-2.3098, 13.6291, 12.3459], [5.6384, 2.2468, 13.2242], [6.6396, 4.2685, 14.8004], [7.9027, 2.2237, 14.3411], [1.0976, 2.278, 10.4305], [18.0255, 4.5514, 11.1004], [-6.8249, 13.6338, 12.3362], [1.1238, 2.2493, 13.2221], [2.115, 4.2139, 14.798], [3.391, 2.2115, 14.3401], [1.0989, 6.8172, 10.4316], [-0.0363, 4.5448, 11.0992], [2.205, 4.5475, 12.3443], [1.1225, 6.7919, 13.2167], [2.1222, 8.7716, 14.7927], [3.3983, 6.7554, 14.3425], [1.0925, 11.3584, 10.4254], [-0.0399, 9.084, 11.0997], [2.2048, 9.0944, 12.3395], [1.1335, 11.3405, 13.2293], [2.1392, 13.3563, 14.7917], [3.4023, 11.3071, 14.3361], [1.0962, 15.8967, 10.4276], [-0.0355, 13.6234, 11.1015], [2.2147, 13.6336, 12.3411], [1.13, 15.8789, 13.2283], [11.1514, 4.2542, 14.8084], [3.4035, 15.8427, 14.3455], [5.6108, 6.809, 10.4331], [4.4772, 4.5377, 11.0996], [6.7182, 4.5461, 12.3427], [5.6485, 6.7928, 13.2567], [6.6683, 9.0231, 14.7856], [7.8699, 6.7835, 14.328], [5.6001, 11.3593, 10.4085], [4.4753, 9.0743, 11.0977], [6.7176, 9.0567, 12.3385], [5.6025, 11.3396, 13.1301], [6.699, 13.5584, 14.7684], [7.9869, 11.4508, 14.3722], [5.6061, 15.8951, 10.4171], [4.5062, 13.6251, 11.1138], [6.8212, 13.6258, 12.3546], [5.6388, 15.8751, 13.1475], [15.7033, 4.2026, 14.7404], [7.9932, 15.6793, 14.3284], [10.1264, 6.8084, 10.4287], [8.994, 4.5332, 11.0988], [11.2365, 4.5486, 12.3492], [10.139, 6.7949, 13.2396], [11.1741, 8.8605, 14.7819], [12.4203, 6.762, 14.3566], [10.1198, 11.3612, 10.3866], [8.9929, 9.0603, 11.088], [11.2308, 9.1043, 12.3301], [10.1204, 11.3802, 12.9971], [10.1294, 11.0382, 15.4119], [12.3919, 11.4252, 14.3445], [10.1273, 15.8916, 10.4268], [9.0153, 13.6322, 11.1592], [11.2649, 13.6343, 12.4685], [10.1029, 15.8705, 13.1939], [-6.9049, 13.2518, 14.7589], [-5.7029, 11.1897, 14.3701], [14.6368, 6.82, 10.4336], [13.504, 4.546, 11.1036], [15.7505, 4.5727, 12.329], [14.667, 6.8097, 13.2357], [-2.4158, 4.2558, 14.8038], [-1.1279, 2.2337, 14.3428], [-3.414, 6.8191, 10.4307], [13.5048, 9.092, 11.0989], [-2.312, 4.5571, 12.344], [-3.3836, 6.7909, 13.2067], [-3.4059, 11.3412, 13.2286], [-1.1174, 6.762, 14.3385], [-1.1595, 11.3549, 11.7466], [7.868, 2.2681, 11.7454], [-4.5912, 13.6248, 13.65], [3.3518, 2.2693, 11.7424], [17.9741, 4.5631, 13.6485], [3.3506, 6.8083, 11.7455], [-0.0727, 4.5412, 13.6524], [3.3567, 11.3477, 11.74], [-0.0639, 9.0897, 13.6517], [3.3563, 15.8975, 11.7454], [-0.0658, 13.63, 13.6535], [7.8641, 6.7936, 11.7314], [4.4432, 4.5358, 13.6505], [7.8752, 11.3329, 11.7519], [4.4485, 9.0817, 13.6525], [7.8685, 15.9111, 11.7219], [4.4657, 13.6205, 13.65], [12.3732, 6.816, 11.7632], [8.9619, 4.5442, 13.6512], [12.3779, 11.3505, 11.7211], [8.9464, 9.0623, 13.6258], [-5.6722, 11.363, 11.7367], [13.5172, 13.618, 13.6354], [-1.1669, 2.2837, 11.7428], [13.4877, 4.531, 13.6615], [-1.1612, 6.8111, 11.7463], [13.4604, 9.1138, 13.6503]]}}}, {"form": 2, "energy, eV": {"r²SCAN": 0.03, "PBEsol": 0.01, "RPBE": 0.03}, "in r²SCAN": {"parts": [{"part": "Si vacancy", "site's depth under the top": 0.0}, {"part": "W vacancy", "site's depth under the top": 1.2}, {"part": "Si adatom", "height over the top": 0.62, "straight beneath": "Si, 2.4 down", "neighbours": {"Si": "1 at 2.42, 1 at 2.45, 1 at 2.47, 1 at 2.54", "W": "1 at 2.94"}}], "the parts' distances from each other": [2.49, 3.1, 3.32], "its vibrations' entropy over form 1's, in k": 0.2, "its share of these defects at 300 °C": 0.4}}, {"form": 3, "energy, eV": {"r²SCAN": 0.47, "PBEsol": 0.4, "RPBE": 0.48}, "in r²SCAN": {"parts": [{"part": "W vacancy", "site's depth under the top": 1.2}]}}, {"form": 4, "energy, eV": {"r²SCAN": 0.49, "PBEsol": 0.62, "RPBE": 0.52}, "in r²SCAN": {"parts": [{"part": "Si vacancy", "site's depth under the top": 0.0}, {"part": "W vacancy", "site's depth under the top": 1.2}, {"part": "Si adatom", "height over the top": 0.67, "straight beneath": "no atom", "neighbours": {"Si": "1 at 2.43, 2 at 2.46, 1 at 2.53"}}], "the parts' distances from each other": [4.91, 2.69, 2.86]}}, {"form": 5, "energy, eV": {"r²SCAN": 0.68, "PBEsol": 0.73, "RPBE": 0.65}, "in r²SCAN": {"parts": [{"part": "W vacancy", "site's depth under the top": 1.2}], "other atoms far off any site, with that distance": [["Si", 1.86]]}}, {"form": 6, "energy, eV": {"r²SCAN": 0.77, "PBEsol": 0.85, "RPBE": 0.67}, "in r²SCAN": {"parts": [{"part": "Si vacancy", "site's depth under the top": 0.0}, {"part": "W vacancy", "site's depth under the top": 1.2}, {"part": "Si adatom", "height over the top": 1.25, "straight beneath": "no atom", "neighbours": {"Si": "1 at 2.35, 1 at 2.38, 1 at 2.44", "W": "1 at 2.78"}}], "the parts' distances from each other": [2.49, 4.25, 5.64], "other atoms far off any site, with that distance": [["Si", 1.06], ["Si", 0.62]]}}, {"form": 7, "energy, eV": {"r²SCAN": 0.99, "PBEsol": 1.13, "RPBE": 0.99}, "in r²SCAN": {"parts": [{"part": "Si vacancy", "site's depth under the top": 0.5}, {"part": "W vacancy", "site's depth under the top": 1.2}, {"part": "Si adatom", "height over the top": 0.62, "straight beneath": "Si, 2.4 down", "neighbours": {"Si": "1 at 2.40, 1 at 2.41, 1 at 2.42, 1 at 2.47"}}], "the parts' distances from each other": [4.17, 2.56, 2.8]}}, {"form": 8, "energy, eV": {"r²SCAN": 2.55, "PBEsol": 2.58, "RPBE": 2.35}, "in r²SCAN": {"parts": [{"part": "Si vacancy", "site's depth under the top": 0.0}, {"part": "W vacancy", "site's depth under the top": 1.2}, {"part": "Si on W's site", "site's depth under the top": 1.2}, {"part": "W on Si's site", "site's depth under the top": 0.5}, {"part": "Si adatom", "height over the top": 0.53, "straight beneath": "Si, 2.3 down", "neighbours": {"Si": "1 at 2.35, 1 at 2.42, 1 at 2.53", "W": "1 at 2.65"}}], "the parts' distances from each other, from an antisite's lattice site": [5.44, 2.49, 4.13, 3.12, 4.54, 2.64, 2.81, 2.55, 3.23, 2.35], "other atoms far off any site, with that distance": [["W", 0.62], ["Si", 0.6]]}}, {"form": 9, "energy, eV": {"r²SCAN": 2.76, "PBEsol": 2.92, "RPBE": 2.54}, "in r²SCAN": {"parts": [{"part": "Si vacancy", "site's depth under the top": 0.0}, {"part": "W vacancy", "site's depth under the top": 1.2}, {"part": "Si on W's site", "site's depth under the top": 1.2}, {"part": "W on Si's site", "site's depth under the top": 0.5}, {"part": "Si adatom", "height over the top": 1.07, "straight beneath": "no atom", "neighbours": {"Si": "2 at 2.33", "W": "1 at 2.48, 1 at 2.75"}}], "the parts' distances from each other, from an antisite's lattice site": [6.81, 2.49, 4.13, 4.98, 4.51, 4.17, 5.26, 2.55, 4.12, 1.88], "other atoms far off any site, with that distance": [["Si", 1.83], ["Si", 1.17], ["Si", 0.75], ["W", 0.71]]}}, {"form": 10, "energy, eV": {"r²SCAN": 3.01, "PBEsol": 2.92, "RPBE": 2.74}, "in r²SCAN": {"parts": [{"part": "Si vacancy", "site's depth under the top": 0.0}, {"part": "W vacancy", "site's depth under the top": 1.2}, {"part": "Si on W's site", "site's depth under the top": 1.2}, {"part": "W on Si's site", "site's depth under the top": 0.0}, {"part": "Si adatom", "height over the top": 0.62, "straight beneath": "Si, 2.4 down", "neighbours": {"Si": "1 at 2.46, 1 at 2.49, 1 at 2.52, 1 at 2.78", "W": "1 at 2.57, 1 at 2.90"}}], "the parts' distances from each other, from an antisite's lattice site": [6.81, 2.49, 4.51, 6.03, 4.51, 2.49, 3.32, 2.61, 4.59, 2.56]}}, {"form": 11, "energy, eV": {"r²SCAN": 3.08, "PBEsol": 3.11, "RPBE": 2.79}, "in r²SCAN": {"parts": [{"part": "Si vacancy", "site's depth under the top": 0.0}, {"part": "W vacancy", "site's depth under the top": 1.2}, {"part": "W vacancy", "site's depth under the top": 1.2}, {"part": "W on Si's site", "site's depth under the top": 0.5}, {"part": "Si adatom", "height over the top": 0.55, "straight beneath": "Si, 2.4 down", "neighbours": {"Si": "2 at 2.42, 2 at 2.61", "W": "1 at 2.60, 1 at 3.00, 1 at 3.05"}}, {"part": "Si adatom", "height over the top": 0.51, "straight beneath": "no atom", "neighbours": {"Si": "2 at 2.42, 1 at 2.54", "W": "1 at 2.44"}}], "the parts' distances from each other, from an antisite's lattice site": [2.49, 4.91, 3.85, 6.0, 2.71, 4.54, 2.64, 4.48, 3.42, 2.55, 4.43, 2.7, 2.59, 2.45, 4.6]}}, {"form": 12, "energy, eV": {"r²SCAN": 3.19, "PBEsol": 3.29, "RPBE": 2.9}, "in r²SCAN": {"parts": [{"part": "Si vacancy", "site's depth under the top": 0.0}, {"part": "W vacancy", "site's depth under the top": 1.2}, {"part": "W vacancy", "site's depth under the top": 1.2}, {"part": "W on Si's site", "site's depth under the top": 0.5}, {"part": "Si adatom", "height over the top": 0.52, "straight beneath": "Si, 4.9 down", "neighbours": {"Si": "1 at 2.41, 1 at 2.43, 1 at 2.55", "W": "1 at 2.49"}}, {"part": "Si adatom", "height over the top": 0.69, "straight beneath": "no atom", "neighbours": {"Si": "1 at 2.47, 1 at 2.51, 1 at 2.54, 1 at 2.57", "W": "1 at 2.74"}}], "the parts' distances from each other, from an antisite's lattice site": [4.91, 2.49, 3.85, 2.68, 8.06, 4.54, 2.55, 2.72, 4.11, 2.64, 3.37, 7.24, 2.41, 4.61, 5.62], "other atoms far off any site, with that distance": [["Si", 0.82]]}}, {"form": 13, "energy, eV": {"r²SCAN": 3.31, "PBEsol": 3.19, "RPBE": 2.94}, "in r²SCAN": {"parts": [{"part": "Si vacancy", "site's depth under the top": 0.0}, {"part": "W vacancy", "site's depth under the top": 1.2}, {"part": "Si on W's site", "site's depth under the top": 1.2}, {"part": "W on Si's site", "site's depth under the top": 0.5}, {"part": "Si adatom", "height over the top": 0.6, "straight beneath": "Si, 2.5 down", "neighbours": {"Si": "1 at 2.40, 2 at 2.47", "W": "1 at 2.60, 1 at 2.86"}}], "the parts' distances from each other, from an antisite's lattice site": [5.44, 2.49, 4.13, 6.31, 4.54, 2.64, 4.32, 2.55, 4.6, 2.61], "other atoms far off any site, with that distance": [["W", 0.86]]}}, {"form": 14, "energy, eV": {"r²SCAN": 3.32, "PBEsol": 3.21, "RPBE": 2.95}, "in r²SCAN": {"parts": [{"part": "Si vacancy", "site's depth under the top": 0.0}, {"part": "W vacancy", "site's depth under the top": 1.2}, {"part": "Si on W's site", "site's depth under the top": 1.2}, {"part": "W on Si's site", "site's depth under the top": 0.5}, {"part": "Si adatom", "height over the top": 0.6, "straight beneath": "Si, 2.5 down", "neighbours": {"Si": "1 at 2.40, 1 at 2.46, 1 at 2.48", "W": "1 at 2.60, 1 at 2.87"}}], "the parts' distances from each other, from an antisite's lattice site": [4.91, 2.49, 3.85, 6.06, 4.54, 2.55, 4.32, 2.64, 4.61, 2.6], "other atoms far off any site, with that distance": [["Si", 1.02], ["W", 0.95], ["Si", 0.89], ["Si", 0.7], ["Si", 0.69], ["Si", 0.61], ["Si", 0.6]]}}, {"form": 15, "energy, eV": {"r²SCAN": 3.34, "PBEsol": 3.46, "RPBE": 3.14}, "in r²SCAN": {"parts": [{"part": "Si vacancy", "site's depth under the top": 0.0}, {"part": "W vacancy", "site's depth under the top": 1.2}, {"part": "Si on W's site", "site's depth under the top": 1.2}, {"part": "W on Si's site", "site's depth under the top": 0.0}, {"part": "Si adatom", "height over the top": 0.42, "straight beneath": "Si, 4.1 down", "neighbours": {"Si": "1 at 2.35, 1 at 2.39, 1 at 2.94", "W": "1 at 2.60"}}], "the parts' distances from each other, from an antisite's lattice site": [6.81, 2.49, 4.51, 6.75, 4.51, 2.49, 1.63, 2.61, 4.8, 2.34], "other atoms far off any site, with that distance": [["Si", 1.59], ["W", 0.62]]}}, {"form": 16, "energy, eV": {"r²SCAN": 3.41, "PBEsol": 3.3, "RPBE": 3.01}, "in r²SCAN": {"parts": [{"part": "Si vacancy", "site's depth under the top": 0.0}, {"part": "W vacancy", "site's depth under the top": 1.2}, {"part": "Si on W's site", "site's depth under the top": 1.2}, {"part": "W on Si's site", "site's depth under the top": 0.5}, {"part": "Si adatom", "height over the top": 0.7, "straight beneath": "no atom", "neighbours": {"Si": "1 at 2.37, 1 at 2.47, 1 at 2.63, 1 at 3.08", "W": "1 at 2.69"}}], "dumbbell": "Si and Si share Si's site, 2.37 Å apart.", "the parts' distances from each other, from an antisite's lattice site": [4.91, 2.49, 3.85, 7.56, 4.54, 2.55, 3.71, 2.64, 6.76, 4.13], "other atoms far off any site, with that distance": [["Si", 1.1], ["W", 0.99], ["Si", 0.95], ["Si", 0.69]]}}, {"form": 17, "energy, eV": {"r²SCAN": 3.44, "PBEsol": 3.5, "RPBE": 3.19}, "in r²SCAN": {"parts": [{"part": "Si vacancy", "site's depth under the top": 0.0}, {"part": "W vacancy", "site's depth under the top": 1.2}, {"part": "Si on W's site", "site's depth under the top": 1.2}, {"part": "W on Si's site", "site's depth under the top": 0.0}, {"part": "Si adatom", "height over the top": 0.37, "straight beneath": "no atom", "neighbours": {"Si": "1 at 2.37, 1 at 2.39, 1 at 2.83", "W": "1 at 2.59"}}], "the parts' distances from each other, from an antisite's lattice site": [6.81, 2.49, 4.51, 6.74, 4.51, 2.49, 1.6, 2.61, 4.81, 2.25], "other atoms far off any site, with that distance": [["Si", 1.59], ["Si", 0.78]]}}, {"form": 18, "energy, eV": {"r²SCAN": 3.56, "PBEsol": 3.66, "RPBE": 3.37}, "in r²SCAN": {"parts": [{"part": "W vacancy", "site's depth under the top": 1.2}, {"part": "W vacancy", "site's depth under the top": 1.2}, {"part": "W on Si's site", "site's depth under the top": 0.0}, {"part": "Si adatom", "height over the top": 0.57, "straight beneath": "no atom", "neighbours": {"Si": "1 at 2.43, 1 at 2.54, 1 at 2.62, 1 at 2.81", "W": "1 at 2.57, 1 at 2.62"}}], "the parts' distances from each other, from an antisite's lattice site": [4.51, 2.61, 4.89, 2.49, 3.5, 2.92], "other atoms far off any site, with that distance": [["Si", 1.22], ["Si", 0.85], ["Si", 0.75], ["W", 0.63]]}}, {"form": 19, "energy, eV": {"r²SCAN": 3.63, "PBEsol": 3.63, "RPBE": 3.26}, "in r²SCAN": {"parts": [{"part": "Si vacancy", "site's depth under the top": 0.0}, {"part": "W vacancy", "site's depth under the top": 1.2}, {"part": "Si on W's site", "site's depth under the top": 1.2}, {"part": "W on Si's site", "site's depth under the top": 0.5}, {"part": "Si adatom", "height over the top": 0.5, "straight beneath": "Si, 2.4 down", "neighbours": {"Si": "1 at 2.37, 1 at 2.47", "W": "1 at 2.58, 1 at 2.78"}}], "the parts' distances from each other, from an antisite's lattice site": [4.91, 2.49, 3.85, 6.0, 4.54, 2.55, 4.12, 2.64, 4.56, 2.47], "other atoms far off any site, with that distance": [["Si", 1.49], ["Si", 1.03], ["W", 1.0], ["Si", 0.88], ["Si", 0.69], ["Si", 0.64], ["Si", 0.64], ["Si", 0.64], ["Si", 0.61]]}}, {"form": 20, "energy, eV": {"r²SCAN": 3.65, "PBEsol": 3.71, "RPBE": 3.3}, "in r²SCAN": {"parts": [{"part": "Si vacancy", "site's depth under the top": 0.0}, {"part": "Si vacancy", "site's depth under the top": 0.0}, {"part": "W vacancy", "site's depth under the top": 1.2}, {"part": "Si on W's site", "site's depth under the top": 1.2}, {"part": "W on Si's site", "site's depth under the top": 0.5}, {"part": "Si adatom", "height over the top": 0.65, "straight beneath": "Si, 2.4 down", "neighbours": {"Si": "1 at 2.44, 1 at 2.48, 1 at 2.50, 1 at 2.56", "W": "1 at 2.94"}}, {"part": "Si adatom", "height over the top": 0.4, "straight beneath": "no atom", "neighbours": {"Si": "1 at 2.37, 1 at 2.61", "W": "2 at 2.53"}}], "the parts' distances from each other, from an antisite's lattice site": [6.4, 2.61, 5.5, 2.86, 2.55, 2.03, 4.91, 2.49, 3.85, 8.78, 6.05, 4.54, 2.55, 4.58, 3.85, 2.64, 8.05, 4.68, 5.41, 2.42, 4.05], "other atoms far off any site, with that distance": [["Si", 1.13], ["Si", 1.04], ["W", 1.0], ["Si", 0.69], ["Si", 0.64], ["Si", 0.62]]}}], "hops, with energies likewise": [{"hop": 1, "from form": 4, "to form": 5, "moves": ["Si goes 0.99 Å"], "saddle, eV": {"r²SCAN": 0.68, "PBEsol": 0.71, "RPBE": 0.65}}, {"hop": 2, "from form": 7, "to form": 4, "moves": ["Si goes 1.97 Å, from Si's site to Si's site"], "saddle, eV": {"r²SCAN": 1.3, "PBEsol": 1.38, "RPBE": 1.27}}, {"hop": 3, "from form": 6, "to form": 3, "moves": ["Si goes 2.55 Å, from Si's site to Si's site", "Si goes 2.14 Å, from off the sites to Si's site", "Si goes 1.08 Å, from off the sites to Si's site"], "saddle, eV": {"r²SCAN": 1.52, "PBEsol": 1.58, "RPBE": 1.42}}, {"hop": 4, "from form": 3, "to form": 7, "moves": ["Si goes 2.52 Å, from Si's site to off the sites"], "saddle, eV": {"r²SCAN": 1.93, "PBEsol": 1.97, "RPBE": 1.85}}, {"hop": 5, "from form": 15, "to form": 17, "moves": ["Si goes 0.91 Å", "Si goes 0.9 Å"], "saddle, eV": {"r²SCAN": 3.66, "PBEsol": 3.65, "RPBE": 3.37}}, {"hop": 6, "from form": 11, "to form": 12, "moves": ["Si goes 2.14 Å, from off the sites to Si's site", "Si goes 2.09 Å, from Si's site to off the sites"], "saddle, eV": {"r²SCAN": 3.67, "PBEsol": 3.76, "RPBE": 3.37}}, {"hop": 7, "from form": 20, "to form": 19, "moves": ["Si goes 1.09 Å", "Si goes 0.78 Å, from off the sites to Si's site"], "saddle, eV": {"r²SCAN": 3.7, "PBEsol": 3.73, "RPBE": 3.35}}, {"hop": 8, "from form": 16, "to form": 20, "moves": ["Si goes 1.51 Å", "Si goes 1.36 Å"], "saddle, eV": {"r²SCAN": 3.69, "PBEsol": 3.61, "RPBE": 3.27}}, {"hop": 9, "from form": 9, "to form": 3, "moves": ["Si goes 2.39 Å, from W's site to Si's site", "W goes 1.93 Å, from Si's site to W's site", "Si goes 1.88 Å, from off the sites to Si's site", "Si goes 1.84 Å, from off the sites to Si's site", "Si goes 1.02 Å, from off the sites to Si's site"], "saddle, eV": {"r²SCAN": 3.67, "PBEsol": 3.7, "RPBE": 3.43}}, {"hop": 10, "from form": 14, "to form": 19, "moves": ["Si goes 2.37 Å"], "saddle, eV": {"r²SCAN": 3.79, "PBEsol": 3.72, "RPBE": 3.39}}, {"hop": 11, "from form": 3, "to form": 8, "moves": ["Si goes 2.43 Å, from Si's site to W's site", "Si goes 2.42 Å, from Si's site to off the sites", "W goes 2.04 Å, from W's site to Si's site"], "saddle, eV": {"r²SCAN": 3.95, "PBEsol": 3.78, "RPBE": 3.58}}, {"hop": 12, "from form": 16, "to form": 3, "moves": ["Si goes 2.55 Å, from W's site to Si's site", "W goes 1.99 Å, from off the sites to W's site", "Si goes 1.71 Å, from off the sites to Si's site", "Si goes 1.53 Å, from off the sites to Si's site", "Si goes 1.06 Å, from off the sites to Si's site"], "saddle, eV": {"r²SCAN": 3.95, "PBEsol": 3.81, "RPBE": 3.53}}, {"hop": 13, "from form": 10, "to form": 18, "moves": ["Si goes 2.2 Å, from W's site to Si's site", "Si goes 1.12 Å, from Si's site to off the sites"], "saddle, eV": {"r²SCAN": 4.0, "PBEsol": 3.94, "RPBE": 3.65}}, {"hop": 14, "from form": 3, "to form": 10, "moves": ["Si goes 2.49 Å, from Si's site to off the sites", "Si goes 2.42 Å, from Si's site to W's site", "W goes 2.3 Å, from W's site to Si's site"], "saddle, eV": {"r²SCAN": 4.16, "PBEsol": 3.98, "RPBE": 3.8}}, {"hop": 15, "from form": 9, "to form": 17, "moves": ["W goes 1.96 Å, from Si's site to Si's site", "Si goes 1.7 Å", "Si goes 1.63 Å, from off the sites to Si's site"], "saddle, eV": {"r²SCAN": 4.19, "PBEsol": 4.16, "RPBE": 3.83}}, {"hop": 16, "from form": 13, "to form": 8, "moves": ["Si goes 4.46 Å", "Si swings aside and back"], "saddle, eV": {"r²SCAN": 4.23, "PBEsol": 4.2, "RPBE": 3.8}, "r²SCAN Vineyard prefactor from form 1, THz": 920.0}, {"hop": 17, "from form": 3, "to form": 12, "moves": ["Si goes 2.73 Å, from Si's site to off the sites", "W goes 2.32 Å, from W's site to Si's site", "Si goes 2.06 Å, from Si's site to Si's site", "Si goes 1.99 Å, from Si's site to off the sites"], "saddle, eV": {"r²SCAN": 4.26, "PBEsol": 4.24, "RPBE": 3.87}, "r²SCAN Vineyard prefactor from form 1, THz": 430.0}, {"hop": 18, "from form": 11, "to form": 13, "moves": ["Si goes 2.76 Å, from off the sites to Si's site", "Si goes 2.24 Å, from Si's site to W's site"], "saddle, eV": {"r²SCAN": 4.32, "PBEsol": 4.04, "RPBE": 3.83}, "r²SCAN Vineyard prefactor from form 1, THz": 8500.0}, {"hop": 19, "from form": 14, "to form": 13, "moves": ["Si goes 2.52 Å, from W's site to Si's site", "Si goes 2.53 Å, from Si's site to W's site", "W goes 1.6 Å", "Si goes 1.37 Å, from off the sites to Si's site", "Si goes 1.36 Å, from off the sites to Si's site"], "saddle, eV": {"r²SCAN": 4.44, "PBEsol": 4.22, "RPBE": 3.92}, "r²SCAN Vineyard prefactor from form 1, THz": 24000.0}, {"hop": 20, "from form": 3, "to form": 13, "moves": ["Si goes 2.56 Å, from Si's site to off the sites", "Si goes 2.45 Å, from Si's site to W's site", "W goes 2.07 Å, from W's site to off the sites"], "saddle, eV": {"r²SCAN": 4.49, "PBEsol": 4.35, "RPBE": 4.03}, "r²SCAN Vineyard prefactor from form 1, THz": 3600.0}, {"hop": 21, "from form": 3, "to form": 18, "moves": ["Si goes 3.13 Å, from Si's site to off the sites", "W goes 2.17 Å, from W's site to Si's site", "Si goes 0.68 Å", "Si swings aside and back", "Si goes 1.21 Å, from Si's site to off the sites"], "saddle, eV": {"r²SCAN": 4.55, "PBEsol": 4.43, "RPBE": 4.13}, "r²SCAN Vineyard prefactor from form 1, THz": 93.0}], "directions": {"along [11-1]": {"the hops in one period of r²SCAN's route, each in some orientation and sense": [21, 13, 14], "limiting hop": {"r²SCAN": 21, "PBEsol": 21, "RPBE": 21}, "migration barrier, eV": {"r²SCAN": 4.55, "PBEsol": 4.43, "RPBE": 4.13, "spread": "0.42 eV, or 10% of their mean size"}, "form 1 isn't on this route, whose barrier from its own lowest form is, in eV": {"r²SCAN": 4.08, "PBEsol": 4.04, "RPBE": 3.65}, "activation energy, with its formation, eV": {"r²SCAN": 5.84, "PBEsol": 5.81, "RPBE": 5.17, "spread": "0.67 eV, or 12% of their mean size"}, "rates": {"r²SCAN unstable mode, i THz": 2.2, "r²SCAN Vineyard prefactor from form 1, in the fixed cell, THz": 93.0, "log10 of the passages over one such saddle each way, per second, over the number of defects in the lowest form": {"100 °C": {"r²SCAN": -47.5, "PBEsol": -45.9, "RPBE": -41.8, "spread": 5.7}, "300 °C": {"r²SCAN": -26.0, "PBEsol": -25.0, "RPBE": -22.3, "spread": 3.7}, "400 °C": {"r²SCAN": -20.1, "PBEsol": -19.2, "RPBE": -16.9, "spread": 3.2}}}, "log10 of the defect's own diffusion coefficient at 300 °C, in cm²/s": {"r²SCAN": -41.0, "PBEsol": -40.0, "RPBE": -37.3}, "log10 of δD, in cm³/s": {"100 °C": {"r²SCAN": -86.4, "PBEsol": -85.9, "RPBE": -77.3, "spread": 9.1}, "300 °C": {"r²SCAN": -58.8, "PBEsol": -58.5, "RPBE": -52.9, "spread": 5.9}, "400 °C": {"r²SCAN": -51.2, "PBEsol": -51.0, "RPBE": -46.2, "spread": 5.0}}, "limiting saddle, in r²SCAN": {"moving atoms": [{"element": "Si", "off the straight line": 0.19, "neighbours": {"Si": "1 at 2.40, 1 at 2.44, 1 at 2.56, 1 at 2.66", "W": "1 at 2.62, 1 at 2.94"}, "Bader charge": -0.17}, {"element": "W", "off the straight line": 0.25, "neighbours": {"Si": "1 at 2.41, 1 at 2.48, 2 at 2.53, 1 at 2.62, 1 at 2.76, 1 at 2.82, 1 at 3.04"}, "Bader charge": 0.14, "moment": 0.38}, {"element": "Si", "off the straight line": 0.5, "neighbours": {"Si": "1 at 2.36, 1 at 2.52, 1 at 2.69, 1 at 3.07", "W": "1 at 2.53, 1 at 2.63"}, "Bader charge": 0.02}, {"element": "Si", "off the straight line": 1.02, "neighbours": {"Si": "1 at 2.42, 1 at 2.51, 1 at 2.53, 1 at 2.59, 1 at 2.98", "W": "1 at 2.53, 1 at 2.70"}, "Bader charge": -0.1}, {"element": "Si", "off the straight line": 0.07, "neighbours": {"Si": "1 at 2.44, 1 at 2.52, 1 at 2.61, 1 at 2.73, 1 at 3.05", "W": "1 at 2.60, 1 at 2.67, 1 at 2.82"}, "Bader charge": -0.15}], "structure": {"elements, in order": "Si56W28Si84W27", "positions": [[-1.1682, 11.354, 6.5], [-2.3127, 9.0832, 7.1661], [-4.5405, 9.0832, 8.4626], [-1.1705, 11.354, 9.1287], [7.8608, 2.2708, 6.5], [-2.3127, 13.6248, 7.1661], [-4.5405, 13.6248, 8.4626], [7.8585, 2.2708, 9.1287], [3.3463, 2.2708, 6.5], [-6.8272, 13.6248, 7.1661], [18.032, 4.5416, 8.4626], [3.344, 2.2708, 9.1287], [3.3463, 6.8124, 6.5], [2.2018, 4.5416, 7.1661], [-0.026, 4.5416, 8.4626], [3.344, 6.8124, 9.1287], [3.3463, 11.354, 6.5], [2.2018, 9.0832, 7.1661], [-0.026, 9.0832, 8.4626], [3.344, 11.354, 9.1287], [3.3463, 15.8956, 6.5], [2.2018, 13.6248, 7.1661], [-0.026, 13.6248, 8.4626], [3.344, 15.8956, 9.1287], [7.8608, 6.8124, 6.5], [6.7163, 4.5416, 7.1661], [4.4885, 4.5416, 8.4626], [7.8585, 6.8124, 9.1287], [7.8608, 11.354, 6.5], [6.7163, 9.0832, 7.1661], [4.4885, 9.0832, 8.4626], [7.8585, 11.354, 9.1287], [7.8608, 15.8956, 6.5], [6.7163, 13.6248, 7.1661], [4.4885, 13.6248, 8.4626], [7.8585, 15.8956, 9.1287], [12.3753, 6.8124, 6.5], [11.2308, 4.5416, 7.1661], [9.003, 4.5416, 8.4626], [12.373, 6.8124, 9.1287], [12.3753, 11.354, 6.5], [11.2308, 9.0832, 7.1661], [9.003, 9.0832, 8.4626], [12.373, 11.354, 9.1287], [-5.6827, 11.354, 6.5], [11.2308, 13.6248, 7.1661], [9.003, 13.6248, 8.4626], [-5.685, 11.354, 9.1287], [-1.1682, 2.2708, 6.5], [15.7453, 4.5416, 7.1661], [13.5175, 4.5416, 8.4626], [-1.1705, 2.2708, 9.1287], [-1.1682, 6.8124, 6.5], [-2.3127, 4.5416, 7.1661], [13.5175, 9.0832, 8.4626], [-1.1705, 6.8124, 9.1287], [-3.4266, 11.354, 7.8143], [-2.2844, 9.0832, 9.777], [5.6024, 2.2708, 7.8143], [-2.2844, 13.6248, 9.777], [1.0879, 2.2708, 7.8143], [-6.7989, 13.6248, 9.777], [1.0879, 6.8124, 7.8143], [2.2301, 4.5416, 9.777], [1.0879, 11.354, 7.8143], [2.2301, 9.0832, 9.777], [1.0879, 15.8956, 7.8143], [2.2301, 13.6248, 9.777], [5.6024, 6.8124, 7.8143], [6.7446, 4.5416, 9.777], [5.6024, 11.354, 7.8143], [6.7446, 9.0832, 9.777], [5.6024, 15.8956, 7.8143], [6.7446, 13.6248, 9.777], [10.1169, 6.8124, 7.8143], [11.2591, 4.5416, 9.777], [10.1169, 11.354, 7.8143], [11.2591, 9.0832, 9.777], [10.1169, 15.8956, 7.8143], [11.2591, 13.6248, 9.777], [14.6314, 6.8124, 7.8143], [15.7736, 4.5416, 9.777], [-3.4266, 6.8124, 7.8143], [-2.2844, 4.5416, 9.777], [-3.4126, 11.3636, 10.4181], [-4.5373, 9.0746, 11.0598], [-2.2557, 9.0762, 12.3372], [-3.4007, 11.424, 13.1371], [-2.4072, 13.4606, 14.8034], [-1.1932, 11.2607, 14.3222], [5.6131, 2.2815, 10.4258], [-4.5409, 13.6402, 11.0987], [-2.3158, 13.6389, 12.3353], [5.6393, 2.2693, 13.2054], [6.6365, 4.2711, 14.8128], [7.893, 2.2407, 14.3393], [1.1018, 2.2836, 10.4328], [18.0266, 4.562, 11.0921], [-6.8005, 13.6881, 12.3314], [1.1397, 2.2784, 13.2309], [2.101, 4.2039, 14.7925], [3.4149, 2.2479, 14.36], [1.1068, 6.8146, 10.4199], [-0.0307, 4.5507, 11.0953], [2.2083, 4.5605, 12.3425], [1.1439, 6.7953, 13.2105], [2.0987, 8.7763, 14.805], [3.4026, 6.7765, 14.3485], [1.0917, 11.3603, 10.4161], [-0.0224, 9.078, 11.0836], [2.2009, 9.0968, 12.344], [1.1113, 11.3463, 13.2419], [2.081, 13.3983, 14.8174], [3.3425, 11.2962, 14.3321], [1.0794, 15.8977, 10.4128], [-0.0501, 13.6253, 11.0955], [2.1649, 13.6255, 12.3398], [1.1094, 15.88, 13.2485], [11.1971, 4.5257, 14.8466], [3.3117, 15.8569, 14.329], [5.614, 6.8161, 10.4275], [4.4841, 4.5534, 11.0962], [6.7249, 4.5502, 12.3476], [5.6459, 6.7999, 13.2168], [6.634, 8.782, 14.8015], [7.9055, 6.7591, 14.3389], [5.6045, 11.3628, 10.4049], [4.4761, 9.0821, 11.0983], [6.7195, 9.0843, 12.3541], [5.5756, 11.3458, 13.1208], [6.3169, 13.2032, 15.0845], [7.9974, 11.4729, 14.3718], [5.5954, 15.8917, 10.3977], [4.4675, 13.6136, 11.0789], [6.7029, 13.6057, 12.4321], [5.4583, 15.7925, 13.0588], [15.9873, 3.4437, 14.4622], [7.9798, 14.7578, 14.2593], [10.1325, 6.8059, 10.4315], [8.9955, 4.5372, 11.1027], [11.25, 4.5206, 12.3658], [10.1427, 6.7973, 13.2052], [11.1894, 8.9985, 14.8244], [12.4178, 6.7542, 14.3474], [10.1243, 11.359, 10.3784], [8.9893, 9.0573, 11.09], [11.2504, 9.0642, 12.3461], [10.174, 11.2856, 12.9407], [10.1251, 11.0383, 15.4921], [12.4812, 11.4875, 14.3492], [10.1251, 15.8942, 10.4355], [8.9844, 13.6443, 11.1148], [11.4538, 13.5633, 12.3157], [10.0202, 15.8571, 13.1038], [-6.8653, 13.1122, 14.6671], [-6.122, 10.557, 14.2497], [14.6456, 6.8132, 10.4369], [13.4982, 4.5395, 11.1051], [15.7432, 4.6651, 12.3524], [14.6854, 6.7847, 13.3376], [-2.4029, 4.2426, 14.8031], [-1.0849, 2.216, 14.3808], [-3.3993, 6.7976, 10.4104], [13.5196, 9.0568, 11.1014], [-2.3068, 4.5548, 12.3511], [-3.3838, 6.792, 13.1057], [-2.7266, 8.7659, 14.662], [-1.0939, 6.8382, 14.2969], [-1.174, 11.3491, 11.7372], [7.861, 2.2721, 11.741], [-4.5757, 13.695, 13.6402], [3.3575, 2.2956, 11.7397], [18.0547, 4.598, 13.6006], [3.3572, 6.8199, 11.7456], [-0.0814, 4.5733, 13.6494], [3.3446, 11.35, 11.7372], [-0.068, 9.0838, 13.6186], [3.3254, 15.8818, 11.7152], [-0.1095, 13.6172, 13.645], [7.8679, 6.8036, 11.7395], [4.4499, 4.5601, 13.6481], [7.874, 11.3755, 11.7764], [4.449, 9.0976, 13.6534], [7.8297, 15.8833, 11.8114], [4.3686, 13.5883, 13.6211], [12.3796, 6.8046, 11.7564], [8.9672, 4.5432, 13.654], [12.4215, 11.3207, 11.7023], [8.9429, 9.0876, 13.6395], [-5.6369, 11.3365, 11.7891], [10.0875, 13.3669, 14.2862], [-1.1535, 2.2984, 11.7411], [13.4919, 4.4914, 13.6389], [-1.1453, 6.8109, 11.7144], [13.4594, 9.1091, 13.6548]]}}}, "across [11-1]": {"the hops in one period of r²SCAN's route, each in some orientation and sense": [18, 16, 11, 17, 6], "limiting hop": {"r²SCAN": 18, "PBEsol": 19, "RPBE": 17}, "migration barrier, eV": {"r²SCAN": 4.32, "PBEsol": 4.22, "RPBE": 3.87, "spread": "0.46 eV, or 11% of their mean size"}, "form 1 isn't on this route, whose barrier from its own lowest form is, in eV": {"r²SCAN": 3.85, "PBEsol": 3.85, "RPBE": 3.39}, "each method's limiting saddle over the plain W vacancy on (112), eV": {"r²SCAN": 3.85, "PBEsol": 3.83, "RPBE": 3.39}, "activation energy, with its formation, eV": {"r²SCAN": 5.62, "PBEsol": 5.6, "RPBE": 4.91, "spread": "0.70 eV, or 13% of their mean size"}, "rates": {"r²SCAN unstable mode, i THz": 2.8, "r²SCAN Vineyard prefactor from form 1, in the fixed cell, THz": 8500.0, "doubt": "This prefactor is over a hundred times our hops' median. Higher saddles tend to have larger ones, as they soften more of the vibrations. We haven't tested whether the harmonic approximation holds there, so these rates may be far off.", "prefactor in a method with another limiting hop or lowest form, from r²SCAN's vibrations of those, as used, THz": {"PBEsol": 24000.0, "RPBE": 430.0}, "log10 of the passages over one such saddle each way, per second, over the number of defects in the lowest form": {"100 °C": {"r²SCAN": -42.5, "PBEsol": -40.7, "RPBE": -37.6, "spread": 4.9}, "300 °C": {"r²SCAN": -22.1, "PBEsol": -20.7, "RPBE": -19.4, "spread": 2.7}, "400 °C": {"r²SCAN": -16.4, "PBEsol": -15.2, "RPBE": -14.3, "spread": 2.1}}}, "log10 of the defect's own diffusion coefficient at 300 °C, in cm²/s": {"r²SCAN": -37.5, "PBEsol": -36.9, "RPBE": -33.5}, "log10 of δD, in cm³/s": {"100 °C": {"r²SCAN": -81.9, "PBEsol": -81.8, "RPBE": -72.3, "spread": 9.6}, "300 °C": {"r²SCAN": -55.4, "PBEsol": -55.4, "RPBE": -49.2, "spread": 6.2}, "400 °C": {"r²SCAN": -48.1, "PBEsol": -48.1, "RPBE": -42.8, "spread": 5.3}}, "doubts": ["Some of these results are doubtful; see the notes after them."], "limiting saddle, in r²SCAN": {"moving atoms": [{"element": "Si", "off the straight line": 0.4, "neighbours": {"Si": "1 at 2.45, 1 at 2.48, 1 at 2.52"}, "Bader charge": 0.08}, {"element": "Si", "off the straight line": 0.58, "neighbours": {"Si": "1 at 2.42, 1 at 2.58, 1 at 2.61", "W": "1 at 2.69"}, "Bader charge": 0.02}], "structure": {"elements, in order": "Si56W28Si84W27", "positions": [[-1.1682, 11.354, 6.5], [-2.3127, 9.0832, 7.1661], [-4.5405, 9.0832, 8.4626], [-1.1705, 11.354, 9.1287], [7.8608, 2.2708, 6.5], [-2.3127, 13.6248, 7.1661], [-4.5405, 13.6248, 8.4626], [7.8585, 2.2708, 9.1287], [3.3463, 2.2708, 6.5], [-6.8272, 13.6248, 7.1661], [18.032, 4.5416, 8.4626], [3.344, 2.2708, 9.1287], [3.3463, 6.8124, 6.5], [2.2018, 4.5416, 7.1661], [-0.026, 4.5416, 8.4626], [3.344, 6.8124, 9.1287], [3.3463, 11.354, 6.5], [2.2018, 9.0832, 7.1661], [-0.026, 9.0832, 8.4626], [3.344, 11.354, 9.1287], [3.3463, 15.8956, 6.5], [2.2018, 13.6248, 7.1661], [-0.026, 13.6248, 8.4626], [3.344, 15.8956, 9.1287], [7.8608, 6.8124, 6.5], [6.7163, 4.5416, 7.1661], [4.4885, 4.5416, 8.4626], [7.8585, 6.8124, 9.1287], [7.8608, 11.354, 6.5], [6.7163, 9.0832, 7.1661], [4.4885, 9.0832, 8.4626], [7.8585, 11.354, 9.1287], [7.8608, 15.8956, 6.5], [6.7163, 13.6248, 7.1661], [4.4885, 13.6248, 8.4626], [7.8585, 15.8956, 9.1287], [12.3753, 6.8124, 6.5], [11.2308, 4.5416, 7.1661], [9.003, 4.5416, 8.4626], [12.373, 6.8124, 9.1287], [12.3753, 11.354, 6.5], [11.2308, 9.0832, 7.1661], [9.003, 9.0832, 8.4626], [12.373, 11.354, 9.1287], [-5.6827, 11.354, 6.5], [11.2308, 13.6248, 7.1661], [9.003, 13.6248, 8.4626], [-5.685, 11.354, 9.1287], [-1.1682, 2.2708, 6.5], [15.7453, 4.5416, 7.1661], [13.5175, 4.5416, 8.4626], [-1.1705, 2.2708, 9.1287], [-1.1682, 6.8124, 6.5], [-2.3127, 4.5416, 7.1661], [13.5175, 9.0832, 8.4626], [-1.1705, 6.8124, 9.1287], [-3.4266, 11.354, 7.8143], [-2.2844, 9.0832, 9.777], [5.6024, 2.2708, 7.8143], [-2.2844, 13.6248, 9.777], [1.0879, 2.2708, 7.8143], [-6.7989, 13.6248, 9.777], [1.0879, 6.8124, 7.8143], [2.2301, 4.5416, 9.777], [1.0879, 11.354, 7.8143], [2.2301, 9.0832, 9.777], [1.0879, 15.8956, 7.8143], [2.2301, 13.6248, 9.777], [5.6024, 6.8124, 7.8143], [6.7446, 4.5416, 9.777], [5.6024, 11.354, 7.8143], [6.7446, 9.0832, 9.777], [5.6024, 15.8956, 7.8143], [6.7446, 13.6248, 9.777], [10.1169, 6.8124, 7.8143], [11.2591, 4.5416, 9.777], [10.1169, 11.354, 7.8143], [11.2591, 9.0832, 9.777], [10.1169, 15.8956, 7.8143], [11.2591, 13.6248, 9.777], [14.6314, 6.8124, 7.8143], [15.7736, 4.5416, 9.777], [-3.4266, 6.8124, 7.8143], [-2.2844, 4.5416, 9.777], [-3.4205, 11.3555, 10.4263], [-4.5577, 9.0982, 11.0855], [-2.2797, 9.0884, 12.4103], [-3.4297, 11.3984, 13.2064], [-2.378, 13.853, 14.8097], [-1.1412, 11.3088, 14.3586], [5.6095, 2.272, 10.4304], [-4.5509, 13.6381, 11.1062], [-2.3207, 13.5987, 12.3526], [5.6345, 2.2727, 13.2268], [6.6406, 4.7799, 14.7941], [7.8874, 2.2902, 14.3362], [1.0945, 2.2782, 10.4346], [18.0158, 4.557, 11.1028], [-6.8312, 13.6637, 12.3385], [1.1292, 2.2567, 13.2361], [2.1122, 4.2674, 14.8015], [3.3932, 2.2336, 14.3501], [1.1115, 6.8196, 10.4198], [-0.0232, 4.5498, 11.0994], [2.1943, 4.5605, 12.3463], [1.1533, 6.8176, 13.2283], [2.1407, 8.8814, 14.804], [3.3923, 6.7798, 14.3442], [1.091, 11.3534, 10.4359], [-0.0297, 9.08, 11.0982], [2.1958, 9.1057, 12.3435], [1.1488, 11.3629, 13.3322], [2.1324, 13.8526, 14.801], [3.3756, 11.3497, 14.3447], [1.0962, 15.8843, 10.4332], [-0.0418, 13.6159, 11.1015], [2.1997, 13.6024, 12.3439], [1.1189, 15.8851, 13.2255], [11.1131, 4.8365, 14.7669], [3.3879, 15.9356, 14.3359], [5.6111, 6.8107, 10.4242], [4.4758, 4.545, 11.0979], [6.7093, 4.5213, 12.3372], [5.6427, 6.8249, 13.2186], [6.6706, 9.2163, 14.817], [7.9165, 6.8543, 14.3452], [5.6028, 11.3525, 10.4178], [4.4842, 9.0817, 11.1], [6.739, 9.0672, 12.3524], [5.5973, 11.3628, 13.1876], [6.6741, 13.8505, 14.8203], [7.8717, 11.3914, 14.3738], [5.6073, 15.8913, 10.427], [4.4829, 13.6274, 11.1018], [6.7345, 13.63, 12.3575], [5.6389, 15.91, 13.246], [15.6514, 4.9371, 14.7795], [7.9285, 15.9253, 14.3443], [10.1253, 6.8147, 10.4259], [8.9856, 4.5265, 11.0913], [11.2251, 4.5047, 12.3371], [10.1322, 6.7881, 13.1574], [11.3845, 9.0199, 14.9364], [12.353, 6.866, 14.3519], [10.1061, 11.3489, 10.3672], [9.0235, 9.0688, 11.127], [11.3733, 9.0916, 12.4687], [10.1648, 11.3541, 12.9651], [11.4037, 13.4096, 14.8104], [10.1696, 11.223, 15.3694], [10.1199, 15.896, 10.4216], [9.0133, 13.639, 11.1133], [11.3234, 13.6353, 12.3751], [10.133, 15.8849, 13.1509], [-6.9049, 13.2235, 14.7455], [-5.6057, 11.1491, 14.3382], [14.6405, 6.8033, 10.4289], [13.5089, 4.5329, 11.1095], [15.7428, 4.5349, 12.3506], [14.613, 6.8926, 13.231], [-3.5373, 4.6489, 14.3969], [-1.0829, 2.3582, 14.407], [-3.4124, 6.8198, 10.3587], [13.4851, 9.0472, 11.0529], [-2.2402, 4.5676, 12.3602], [-3.3701, 6.7929, 12.9135], [-2.96, 8.4259, 14.6973], [-1.0474, 6.8228, 14.3445], [-1.1972, 11.3331, 11.7506], [7.8598, 2.2611, 11.7411], [-4.6021, 13.6279, 13.6564], [3.3457, 2.2778, 11.746], [17.9833, 4.5507, 13.6475], [3.3595, 6.8141, 11.7423], [-0.0628, 4.5775, 13.6548], [3.3529, 11.3541, 11.7379], [-0.0536, 9.0866, 13.636], [3.3523, 15.8897, 11.742], [-0.0797, 13.6177, 13.6385], [7.8707, 6.8022, 11.7455], [4.4454, 4.5401, 13.648], [7.8781, 11.3541, 11.769], [4.4631, 9.0789, 13.6465], [7.8647, 15.9082, 11.7415], [4.4573, 13.6238, 13.6477], [12.3775, 6.8064, 11.7402], [8.9361, 4.5097, 13.6415], [12.3923, 11.354, 11.6787], [9.019, 9.0803, 13.6719], [-5.6775, 11.3488, 11.7398], [9.0248, 13.62, 13.655], [-1.1749, 2.2981, 11.7689], [13.4604, 4.5552, 13.6654], [-1.1497, 6.8212, 11.7082], [12.6345, 11.1007, 14.2459]]}}, "notes_on_the_results": {"doubts": ["Hop 19's Vineyard prefactor from form 1 is 24000 THz, about a hundredfold or more from our hops' median. We haven't tested whether the harmonic approximation holds there, so the rates or diffusion that rest on it, in PBEsol, may be far off."]}}}, "in a cell of 70 sites, which isn't used": {"effective formation energy, eV": {"r²SCAN": 1.23, "PBEsol": 1.32, "RPBE": 0.98}, "migration barrier, eV": {"along [11-1]": {"r²SCAN": 4.29, "PBEsol": 4.48, "RPBE": 4.1}, "across [11-1]": {"r²SCAN": 4.33, "PBEsol": 4.17, "RPBE": 3.91}}}, "in a cell of 126 sites, which isn't used": {"effective formation energy, eV": {"r²SCAN": 1.29, "PBEsol": 1.35, "RPBE": 1.02}, "migration barrier, eV": {"along [11-1]": {"r²SCAN": 4.56, "PBEsol": 4.46, "RPBE": 4.17}, "across [11-1]": {"r²SCAN": 4.48, "PBEsol": 4.37, "RPBE": 4.05}}}, "for reference, copper's vacancy on (111), calculated alike": {"migration barrier, eV": {"r²SCAN": 0.74, "PBEsol": 0.75, "RPBE": 0.63}, "activation energy, with its formation, eV": {"r²SCAN": 1.61, "PBEsol": 1.68, "RPBE": 1.35}}, "doubts": ["No wider cell was run, for its cost.", "Some of these results are doubtful; see the notes after them."], "notes_on_the_results": {"doubts": ["The potential's search left paths untried or unsettled that might be lower.", "Its lowest form, or one on its route, disturbs atoms half a cell apart, and so feels its own image. A larger cell could change its energies by more than in our tests. ", "From r²SCAN with 126 sites to r²SCAN with the 196 that are used, its barrier across [11-1] goes from 4.48 to 4.32 eV. That may come from the cell, or from a form or route that one search missed.", "In r²SCAN the Si adatom on (112) forms for under 0.15 eV, so in equilibrium this face wouldn't stay in this form.", "This crystal has few states at its Fermi level, so its defects' energies settle slowly with the cell. "]}, "run_times": ["r²SCAN relaxation of the crystal, and its stresses in each functional, in the DFT code (3 atoms): 59 s on 16 vCPUs (AMD EPYC).", "r²SCAN relaxation of the clean face in the DFT code (14 atoms): 11 s on 16 vCPUs (Intel Xeon).", "r²SCAN relaxation, 6 runs (69 to 70 atoms): 34 to 95 s each on 16 vCPUs (AMD EPYC, Intel Xeon).", "r²SCAN single point, with a search for lower electronic states, in the DFT code, 59 runs (70 to 196 atoms): 32 to 103 s each on one H100.", "PBEsol single point, with a search for lower electronic states, in the DFT code, 59 runs (70 to 196 atoms): 14 to 37 s each on one H100.", "RPBE single point, with a search for lower electronic states, in the DFT code, 59 runs (70 to 196 atoms): 15 to 37 s each on one H100.", "r²SCAN vibrations in the DFT code, 3 runs (70 to 196 atoms): 42 to 128 s each on one H100.", "search for forms and paths on a learned potential, 3 runs (69 to 195 atoms): 3,833 to 15,756 s each on 16 vCPUs (AMD EPYC, Intel Xeon).", "r²SCAN single points on proposed structures in the DFT code, 4 runs (69 atoms): 83 to 153 s each on 16 vCPUs (AMD EPYC, Intel Xeon).", "r²SCAN single points on proposed structures in the DFT code, 12 runs (69 to 195 atoms): 8 to 23 s each on one H100.", "r²SCAN climbing-image elastic band in the DFT code, 6 runs (69 atoms): 294 to 3,055 s each on 16 vCPUs (AMD EPYC, Intel Xeon).", "r²SCAN relaxation, 46 runs (69 to 196 atoms): 9 to 23 s each on one H100.", "r²SCAN climbing-image elastic band in the DFT code, 57 runs (69 to 195 atoms): 17 to 315 s each on one H100.", "r²SCAN single point, with a search for lower electronic states, in the DFT code, 19 runs (69 atoms): 318 to 1,171 s each on 16 vCPUs (AMD EPYC, AMD EPYC 9755, Intel Xeon).", "PBEsol single point, with a search for lower electronic states, in the DFT code, 19 runs (69 atoms): 67 to 327 s each on 16 vCPUs (AMD EPYC, Intel Xeon).", "RPBE single point, with a search for lower electronic states, in the DFT code, 19 runs (69 atoms): 79 to 244 s each on 16 vCPUs (AMD EPYC, AMD EPYC 9755, Intel Xeon).", "r²SCAN vibrations, for some of the atoms, in the DFT code, 36 runs (69 to 195 atoms): 57 to 258 s each on one H100.", "r²SCAN vibrations, for some of the atoms, in the DFT code, 16 runs (195 atoms): 6,364 to 22,690 s each on 16 vCPUs (AMD EPYC, AMD EPYC 9755, Intel Xeon).", "search for forms and paths on a learned potential (195 atoms): 7,771 s on 32 vCPUs (Intel Xeon)."]}